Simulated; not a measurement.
{"material": "amorphous Al₀.₅Zr₀.₅O₁.₂₇N₀.₃₂ on monolayer MoSe₂", "family": "amorphous insulators on monolayer channels", "design": {"channel": "MoSe2", "host": "Zr", "guest": "Al", "share": 0.5, "nitrogen": 0.2}, "what": "one cell of amorphous Al₀.₅Zr₀.₅O₁.₂₇N₀.₃₂", "formula": "Al22Zr22N14O56", "method": "Quenched from the melt with the learned potential PET-MAD, which also gave the vibrations, and relaxed with its cell in r²SCAN (our DFT code). The gap with vibrations is from one snapshot, so its difference from the gap at rest is noisy. A gap is at Γ. It passes over one filled level for every 20 anions, and up to as many empty ones that are spread over fewer than ten atoms. The optical permittivity is from r²SCAN in VASP.", "check_against_measurements": {"summary": "This method failed its check, against 20 barriers for holes by photoemission on MoS₂ and WS₂ of one or more layers. A change of insulator was 1.31 eV off (root mean square), where 0.5 was allowed and predicting no change gives 1.28. The values were 1.0 eV off, and the worst, one each of TiO₂ and ZnO, 2.5 eV. Three changes of channel on silica were 0.95 eV off, against 0.57. Six conduction edges by internal photoemission were from 0.4 eV too low to 1.4 eV too high. These figures are from before hydrogen was tethered to the anions in the melt. The channel's gap, which the barrier for electrons subtracts, is unchecked, as are the density, the permittivity and the bonds.", "properties": {}}, "caveats": ["By our own rule, a cell is partly crystallised if its cations' strongest Bragg peak is over half a perfect crystal's. Glassy ones have 0.15 to 0.4 of it, and some lie between.", "The hybrid's gaps of these glasses can miss those of real films by about 2 eV either way. Silica's is 9.9 eV against a measured 8.9 (Afanas'ev and Stesmans, 2000)."], "quench_ps": 14.4, "partly_crystallised": false, "density_g_cm3": 4.161, "optical_permittivity_zz": 3.957, "gap_ev": {"r2scan": 3.709, "hse06": 4.599, "dielectric_dependent_pbe0": 5.37, "dielectric_dependent_pbe0_with_vibrations": 5.114}, "cations": {"Al": {"anions_around": 4.182, "median_bond_angstrom": 1.805}, "Zr": {"anions_around": 6.0, "median_bond_angstrom": 2.14}}, "largest_force_left_ev_angstrom": 0.07, "structure_from_learned_potential": {"lattice_angstrom": [[11.362, 0.0, 0.0], [0.0, 11.362, 0.0], [0.0, 0.0, 11.362]], "sites_fractional": [["O", 0.8236, 0.946, 0.3863], ["O", 0.1404, 0.131, 0.0977], ["Zr", 0.7959, 0.1126, 0.2527], ["Zr", 0.9885, 0.723, 0.6601], ["Al", 0.1079, 0.1961, 0.9656], ["O", 0.3827, 0.6207, 0.3413], ["O", 0.641, 0.3734, 0.0179], ["Al", 0.7929, 0.6084, 0.8774], ["Al", 0.2708, 0.5124, 0.3786], ["O", 0.5358, 0.2803, 0.2196], ["Al", 0.754, 0.0997, 0.7785], ["N", 0.151, 0.6006, 0.3108], ["O", 0.6245, 0.0725, 0.8631], ["Al", 0.5705, 0.9336, 0.9264], ["Al", 0.0166, 0.5436, 0.3997], ["Al", 0.5281, 0.1895, 0.6926], ["Zr", 0.2113, 0.9796, 0.445], ["N", 0.3075, 0.5006, 0.5333], ["Al", 0.5953, 0.9296, 0.6653], ["O", 0.1965, 0.2991, 0.9076], ["O", 0.4818, 0.2462, 0.8268], ["O", 0.2274, 0.5073, 0.7976], ["Zr", 0.5437, 0.1759, 1.0], ["Zr", 0.9619, 0.8544, 0.3146], ["O", 0.9492, 0.7354, 0.1863], ["N", 0.9822, 0.1733, 0.2787], ["O", 0.0487, 0.0546, 0.4733], ["Al", 0.796, 0.9952, 0.0293], ["N", 0.5981, 0.6553, 0.4132], ["Zr", 0.8068, 0.3001, 0.9929], ["O", 0.8207, 0.3369, 0.1824], ["N", 0.5121, 0.2445, 0.5261], ["Zr", 0.3855, 0.3702, 0.1747], ["O", 0.2591, 0.7924, 0.448], ["O", 0.3797, 0.9741, 0.3402], ["Zr", 0.342, 0.3623, 0.8556], ["Zr", 0.666, 0.8382, 0.3915], ["N", 0.4772, 0.016, 0.0369], ["O", 0.9825, 0.5114, 0.1438], ["O", 0.8007, 0.2025, 0.4232], ["N", 0.5689, 0.8429, 0.7937], ["O", 0.6152, 0.0263, 0.3292], ["O", 0.2399, 0.943, 0.6095], ["Al", 0.87, 0.6012, 0.2043], ["Zr", 0.4874, 0.0603, 0.4564], ["O", 0.1674, 0.6995, 0.6799], ["O", 0.0589, 0.9018, 0.9614], ["O", 0.8484, 0.0075, 0.8836], ["N", 0.5935, 0.7876, 0.2206], ["O", 0.842, 0.7028, 0.9858], ["Zr", 0.0223, 0.3271, 0.1887], ["Zr", 0.6591, 0.4089, 0.2222], ["O", 0.3985, 0.2892, 0.0246], ["O", 0.9826, 0.2805, 0.0175], ["Zr", 0.9049, 0.9722, 0.5682], ["O", 0.8744, 0.5982, 0.3624], ["O", 0.3153, 0.7392, 0.8715], ["O", 0.644, 0.6204, 0.9298], ["O", 0.0579, 0.1204, 0.8365], ["Al", 0.2641, 0.7941, 0.6077], ["Al", 0.0455, 0.0523, 0.1846], ["O", 0.5552, 0.8916, 0.515], ["Al", 0.9947, 0.9751, 0.8434], ["O", 0.681, 0.2124, 0.682], ["O", 0.7415, 0.9919, 0.6567], ["N", 0.7287, 0.1418, 0.0746], ["O", 0.0032, 0.3729, 0.7229], ["O", 0.7768, 0.7617, 0.5262], ["N", 0.178, 0.6485, 0.0278], ["O", 0.4455, 0.5105, 0.8959], ["O", 0.3085, 0.1301, 0.466], ["O", 0.4001, 0.7308, 0.6483], ["Al", 0.3246, 0.7336, 0.0316], ["Zr", 0.3353, 0.2979, 0.5133], ["Al", 0.9741, 0.2231, 0.7527], ["Zr", 0.1618, 0.4561, 0.6422], ["N", 0.9756, 0.8925, 0.7079], ["O", 0.8394, 0.2252, 0.8325], ["Al", 0.5232, 0.6447, 0.2646], ["Zr", 0.7314, 0.5925, 0.5168], ["O", 0.8414, 0.6145, 0.7219], ["Al", 0.6561, 0.7334, 0.0655], ["O", 0.1396, 0.3049, 0.5311], ["Al", 0.188, 0.649, 0.8451], ["O", 0.3059, 0.3211, 0.6847], ["O", 0.7227, 0.5871, 0.1592], ["O", 0.1112, 0.9389, 0.2763], ["Al", 0.8711, 0.4543, 0.7279], ["Zr", 0.4581, 0.9156, 0.1874], ["O", 0.0032, 0.8187, 0.4852], ["Al", 0.1362, 0.5512, 0.1485], ["O", 0.5854, 0.5763, 0.6389], ["N", 0.896, 0.983, 0.1614], ["Zr", 0.456, 0.6165, 0.5306], ["O", 0.4884, 0.7468, 0.0074], ["O", 0.0289, 0.5563, 0.5549], ["O", 0.4933, 0.0475, 0.6455], ["O", 0.3211, 0.3698, 0.3427], ["Zr", 0.4858, 0.6934, 0.818], ["O", 0.1926, 0.4048, 0.1545], ["O", 0.7923, 0.4244, 0.598], ["O", 0.6701, 0.4298, 0.3984], ["Al", 0.2631, 0.7286, 0.3074], ["Zr", 0.0142, 0.7452, 0.0075], ["Al", 0.5578, 0.5045, 0.9993], ["O", 0.8238, 0.4558, 0.8772], ["O", 0.0306, 0.6728, 0.8413], ["O", 0.9261, 0.1544, 0.6231], ["Zr", 0.9939, 0.2277, 0.4564], ["O", 0.0065, 0.3919, 0.3616], ["N", 0.5011, 0.5148, 0.1584], ["N", 0.3234, 0.7973, 0.1779], ["O", 0.6897, 0.8804, 0.0171], ["Zr", 0.692, 0.2957, 0.5222]]}, "structure_after_r2scan": {"lattice_angstrom": [[11.21, -0.123, 0.177], [-0.123, 11.742, 0.102], [0.177, 0.102, 11.2]], "sites_fractional": [["O", 0.8203, 0.9388, 0.3941], ["O", 0.1535, 0.1175, 0.0748], ["Zr", 0.7956, 0.1282, 0.2508], ["Zr", 0.9863, 0.7282, 0.6552], ["Al", 0.1096, 0.1982, 0.9587], ["O", 0.3914, 0.6237, 0.3416], ["O", 0.6429, 0.3769, 0.0193], ["Al", 0.8007, 0.6089, 0.883], ["Al", 0.2781, 0.5119, 0.3746], ["O", 0.5179, 0.2777, 0.2183], ["Al", 0.7547, 0.1013, 0.774], ["N", 0.1551, 0.5956, 0.3129], ["O", 0.6177, 0.072, 0.857], ["Al", 0.5645, 0.9352, 0.9194], ["Al", 0.0227, 0.5361, 0.4119], ["Al", 0.5279, 0.1826, 0.6914], ["Zr", 0.2213, 0.982, 0.4318], ["N", 0.3074, 0.4942, 0.5307], ["Al", 0.5961, 0.9324, 0.6579], ["O", 0.1868, 0.3065, 0.8883], ["O", 0.4798, 0.2427, 0.825], ["O", 0.2224, 0.5145, 0.796], ["Zr", 0.5333, 0.1679, 0.9982], ["Zr", 0.9635, 0.8681, 0.311], ["O", 0.9342, 0.7381, 0.2015], ["N", 0.0006, 0.1805, 0.2746], ["O", 0.0545, 0.051, 0.4703], ["Al", 0.7936, 0.0064, 0.0295], ["N", 0.6051, 0.6469, 0.4218], ["Zr", 0.806, 0.2993, 0.9929], ["O", 0.816, 0.3225, 0.1898], ["N", 0.512, 0.2423, 0.5286], ["Zr", 0.3763, 0.3687, 0.1673], ["O", 0.2538, 0.7961, 0.4422], ["O", 0.399, 0.9672, 0.3329], ["Zr", 0.3463, 0.3626, 0.8547], ["Zr", 0.6736, 0.8177, 0.3989], ["N", 0.4687, 0.0114, 0.0338], ["O", 0.9729, 0.5187, 0.1559], ["O", 0.8153, 0.2117, 0.425], ["N", 0.5666, 0.8437, 0.7879], ["O", 0.6345, 0.0775, 0.3327], ["O", 0.2553, 0.9477, 0.5969], ["Al", 0.8627, 0.6007, 0.2293], ["Zr", 0.4958, 0.0683, 0.4485], ["O", 0.1631, 0.7211, 0.6883], ["O", 0.0492, 0.8953, 0.9574], ["O", 0.8476, 0.0164, 0.8797], ["N", 0.6057, 0.7795, 0.2187], ["O", 0.8225, 0.7061, 0.0002], ["Zr", 0.0143, 0.3374, 0.193], ["Zr", 0.6494, 0.3965, 0.2257], ["O", 0.3872, 0.2801, 0.0208], ["O", 0.9836, 0.2756, 0.0228], ["Zr", 0.9075, 0.9718, 0.5676], ["O", 0.8764, 0.5849, 0.3864], ["O", 0.3176, 0.7296, 0.8681], ["O", 0.6431, 0.62, 0.929], ["O", 0.0576, 0.121, 0.8327], ["Al", 0.2674, 0.8016, 0.6019], ["Al", 0.0521, 0.0624, 0.177], ["O", 0.5658, 0.8986, 0.5044], ["Al", 0.9942, 0.9769, 0.8404], ["O", 0.6834, 0.207, 0.6783], ["O", 0.7431, 0.9936, 0.6556], ["N", 0.7216, 0.1464, 0.0699], ["O", 0.9966, 0.3676, 0.7197], ["O", 0.7795, 0.7528, 0.5361], ["N", 0.1676, 0.6556, 0.0281], ["O", 0.4414, 0.5077, 0.9038], ["O", 0.3168, 0.1334, 0.441], ["O", 0.3992, 0.7312, 0.6388], ["Al", 0.3209, 0.7332, 0.0276], ["Zr", 0.3368, 0.2947, 0.5073], ["Al", 0.9738, 0.2209, 0.7508], ["Zr", 0.1636, 0.4418, 0.6507], ["N", 0.9716, 0.8894, 0.7088], ["O", 0.8355, 0.2283, 0.8326], ["Al", 0.5514, 0.6297, 0.2631], ["Zr", 0.7328, 0.5879, 0.5342], ["O", 0.8373, 0.6101, 0.7199], ["Al", 0.659, 0.7481, 0.051], ["O", 0.1453, 0.2907, 0.5419], ["Al", 0.1792, 0.6509, 0.8431], ["O", 0.3169, 0.329, 0.6821], ["O", 0.7143, 0.5688, 0.1968], ["O", 0.1155, 0.9503, 0.2677], ["Al", 0.8707, 0.4541, 0.7314], ["Zr", 0.4588, 0.8983, 0.178], ["O", 0.0022, 0.8206, 0.4819], ["Al", 0.1311, 0.5553, 0.1507], ["O", 0.5754, 0.5835, 0.6576], ["N", 0.8955, 0.9976, 0.1617], ["Zr", 0.4522, 0.6091, 0.5336], ["O", 0.4908, 0.7577, 0.0055], ["O", 0.0417, 0.5527, 0.5669], ["O", 0.4966, 0.0459, 0.6399], ["O", 0.3146, 0.3713, 0.3387], ["Zr", 0.4902, 0.693, 0.8095], ["O", 0.1848, 0.413, 0.1454], ["O", 0.7827, 0.4251, 0.6079], ["O", 0.6577, 0.4222, 0.4016], ["Al", 0.2673, 0.7218, 0.3097], ["Zr", 0.0049, 0.746, 0.0132], ["Al", 0.5596, 0.503, 0.0003], ["O", 0.8324, 0.4613, 0.886], ["O", 0.0133, 0.6697, 0.8482], ["O", 0.9272, 0.1465, 0.6265], ["Zr", 0.0031, 0.2213, 0.4563], ["O", 0.0126, 0.3895, 0.3724], ["N", 0.498, 0.5074, 0.1602], ["N", 0.3156, 0.7944, 0.1742], ["O", 0.6862, 0.8939, 0.012], ["Zr", 0.6957, 0.2952, 0.5218]]}, "run_times": ["r²SCAN and HSE06 on the channel in our DFT code, 2 runs (3 to 12 atoms): 10 to 58 s each on 16 vCPUs (AMD EPYC).", "melt, quench and vibrations of the glass with PET-MAD, 6 runs (114 atoms): 2,313 to 2,635 s each on 4 vCPUs (AMD EPYC).", "r²SCAN relaxation of the glass in our DFT code, 6 runs (114 atoms): 119 to 658 s each on 16 vCPUs (AMD EPYC).", "levels of the glass in our DFT code, once with HSE06 and twice with dielectric-dependent PBE0, 6 runs (114 atoms): 182 to 425 s each on 16 vCPUs (AMD EPYC, Intel Xeon).", "melt and quench of the film with PET-MAD, 16 runs (146 atoms): 2,467 to 2,744 s each on 4 vCPUs (AMD EPYC).", "relaxation of the sheet on the film with PET-MAD and D3, 16 runs (182 atoms): 464 to 958 s each on 4 vCPUs (AMD EPYC).", "r²SCAN+rVV10 relaxation of the stack in our DFT code, 16 runs (182 atoms): 94 to 191 s each on 16 vCPUs (AMD EPYC, Intel Xeon)."]}